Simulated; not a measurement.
{"material": "P6₃/mcm Nb₅N₆(10-10) on Pm-3m MgAg(100)", "family": "joints between two conductors", "design": {"substrate": "MgAg", "film": "Nb5N6", "fit": 1}, "method": "One abrupt interface between two stoichiometric slabs in vacuum, at 0 K, with the film strained to the substrate. Each crystal was relaxed beforehand in r²SCAN+rVV10 in VASP. The learned potential PET-MAD ranked its faces and endings, and with D3 chose the arrangement, and but for a ferromagnet set the film's thinning and inner displacements and each slab's far face, which DFT holds as they are. r²SCAN+rVV10 in our DFT code (PAW, 480 eV, dipole correction) relaxed up to 6 Å on each side of the interface, and the same atoms of each slab alone, for up to three pairs of endings. The values are those of the pair with the highest work of separation less what its two cuts cost in the potential.", "check_against_measurements": {"summary": "The works were compared with published values for 30 pairs. The 6 pairs of solid elements, whose values rest on estimated surface energies, were 0.27 J/m² off (root mean square), but the 24 of a metal on a carbide, nitride or boride, mostly measured as liquid drops and then raised by 28% (the median by which the solid metals' calculated surface energies exceed their liquids' measured surface tensions), were 1.3 J/m² too high on average, and their differences hardly beat predicting none (1.15 against 1.26 J/m²). The work functions of 41 faces, nearly all of elements, were 0.31 eV off, and 0.11 eV too low on average. Works between other compounds, and the distance, are unchecked. About a fifth of the library was added after this comparison: most of its magnets, ordered alloys and semimetals, every crystal of over 24 atoms, and those with Pr, Nd or a noble gas.", "properties": {"work of separation": {"bar": "missed, with an error in a change of 1.18 J/m², against a bar of 0.45 and 1.44 for predicting no change", "least_change_taken_as_resolved": "1.45 J/m²"}, "contact potential": {"bar": "missed, with an error in a change of 0.41 eV, against a bar of 0.30 and 0.82 for predicting no change", "least_change_taken_as_resolved": "0.45 eV"}}}, "warnings": ["Nothing tests whether the two crystals would react, or whether this interface could be grown. Other faces, endings or oxygen contents can give very different values."], "caution": "Some of these results are doubtful; see the notes after them.", "substrate": {"formula": "MgAg", "space_group": "Pm-3m", "lattice_lengths_A": [3.286, 3.286, 3.286], "face": "(100)", "cells_in_the_ending": 1, "outer_planes_before_relaxing": "Mg, Ag at 1.6 Å", "bare_work_function_eV": 3.48}, "film": {"formula": "Nb5N6", "space_group": "P6_3/mcm", "lattice_lengths_A": [5.2, 5.2, 10.387], "face": "(10-10)", "cells_in_the_ending": 1, "outer_planes_before_relaxing": "Nb₄N₄, Nb₄N₄ at 1.5 Å", "bare_work_function_eV": 3.61}, "fit": "2 cells of Nb₅N₆(10-10) on 10 of MgAg(100), with [1-210] along [013], in 108.0 Å² and 212 atoms; the film is strained by +0.0% and −0.1% in the plane and +0.2% along its normal", "values": {"work_of_separation_J_per_m2": 2.62, "shortest_distance_across_A": 2.14, "contact_potential_eV": 0.13}, "standard_errors": {}, "definitions": {"work_of_separation_J_per_m2": "The energy to part the interface into two relaxed slabs, with the film still strained.", "shortest_distance_across_A": "The shortest distance between an atom of the substrate and one of the film.", "contact_potential_eV": "The film's work function less the substrate's, on the bare faces that join."}, "search": ["the learned potential PET-MAD, with D3's dispersion, relaxed 64 placings of 6 pairs of endings, and has a work of separation of 2.87 J/m² for this one", "MgAg ends, before relaxing and in one cell of its face, in Mg, Ag at 1.6 Å", "Nb₅N₆ ends, before relaxing and in one cell of its face, in Nb₄N₄, Nb₄N₄ at 1.5 Å"], "other_endings": ["in the same DFT with Nb₅N₆ ending in NbN₂, Nb₄N₄ at 1.5 Å, Nb₄N₄ at 3.0 Å, which ranks 0.25 J/m² behind: contact potential +0.58 eV and work of separation 2.27 J/m²", "in the same DFT with Nb₅N₆ ending in Nb₂N₄, Nb₄N₄ at 1.5 Å, Nb₄N₄ at 3.0 Å, which ranks 0.31 J/m² behind: contact potential +0.37 eV and work of separation 2.33 J/m²"], "bonding": "shortest distance across 2.14 Å (N–Mg, the film's atom first); contacts within 1.17 times their covalent radii and 0.7 Å of both atoms' shortest: N–Mg 14.8 per nm² at 2.14–2.31 Å, Nb–Ag 5.6 per nm² at 2.82–3.15 Å, Nb–Mg 2.8 per nm² at 2.84–3.01 Å", "structure": {"cell_A": [[3.286, 9.857, 0.0], [-9.857, 3.286, 0.0], [0.0, 0.0, 38.4]], "symbols": "Ag Mg Ag Mg Ag Mg Ag Mg Ag Mg Ag Mg Ag Mg Ag Mg Ag Mg Ag Mg Ag Mg Ag Mg Ag Mg Ag Mg Ag Mg Ag Mg Ag Mg Ag Mg Ag Mg Ag Mg Ag Mg Ag Mg Ag Mg Ag Mg Ag Mg Ag Mg Ag Mg Ag Mg Ag Mg Ag Mg Ag Mg Ag Mg Ag Mg Ag Mg Ag Mg Ag Mg Ag Mg Ag Mg Ag Mg Ag Mg Nb Nb N N N N Nb Nb Nb Nb N N N N N N N N Nb Nb Nb Nb Nb Nb N N N N Nb Nb Nb Nb N N N N N N N N Nb Nb Nb Nb Nb Nb N N N N Nb Nb Nb Nb N N N N N N N N Nb Nb Nb Nb Nb Nb N N N N Nb Nb Nb Nb N N N N N N N N Nb Nb Nb Nb Nb Nb N N N N Nb Nb Nb Nb N N N N N N N N Nb Nb Nb Nb Nb Nb N N N N Nb Nb Nb Nb N N N N N N N N Nb Nb Nb Nb", "substrate_atoms": 80, "positions_from_the_learned_potential_A": [[-4.93, 4.93, 6.55], [-6.57, 3.28, 8.09], [-4.93, 4.93, 9.76], [-6.57, 3.29, 11.37], [-4.93, 4.93, 13.02], [-6.56, 3.29, 14.65], [-4.91, 5.0, 16.02], [-4.23, 12.02, 18.51], [-4.93, 8.21, 6.55], [-6.57, 6.57, 8.09], [-4.93, 8.22, 9.76], [-6.57, 6.57, 11.37], [-4.93, 8.21, 13.02], [-6.69, 6.71, 14.95], [-3.55, 7.16, 17.23], [-6.04, 6.87, 18.39], [-4.93, 11.5, 6.55], [-6.57, 9.86, 8.09], [-4.93, 11.5, 9.76], [-6.57, 9.86, 11.37], [-4.93, 11.5, 13.02], [-6.6, 9.82, 14.52], [-5.14, 11.66, 16.04], [-5.36, 9.21, 17.11], [-1.64, 4.93, 6.55], [-3.29, 3.28, 8.09], [-1.64, 4.93, 9.76], [-3.29, 3.29, 11.37], [-1.64, 4.93, 13.02], [-3.16, 3.2, 14.91], [-1.58, 4.88, 16.9], [-2.07, 2.31, 18.42], [-1.64, 8.21, 6.55], [-3.29, 6.57, 8.09], [-1.64, 8.22, 9.76], [-3.29, 6.57, 11.37], [-1.64, 8.21, 13.02], [-3.24, 6.57, 14.59], [-1.37, 8.19, 16.01], [-4.01, 4.56, 18.42], [-1.64, 11.5, 6.55], [-3.29, 9.86, 8.09], [-4.93, 1.64, 9.76], [-3.29, 9.86, 11.37], [-1.64, 11.5, 13.02], [-3.24, 9.91, 14.87], [-5.03, 2.22, 16.96], [-2.46, 9.48, 18.33], [-8.22, 4.93, 6.55], [3.28, 9.86, 8.09], [-8.22, 4.93, 9.76], [0.0, 0.0, 11.37], [-8.21, 4.93, 13.02], [-0.05, 0.09, 14.5], [-7.43, 4.48, 17.11], [-7.24, 11.14, 18.39], [1.64, 4.93, 6.55], [-0.0, 3.28, 8.09], [1.64, 4.93, 9.76], [-0.0, 3.29, 11.37], [1.64, 4.93, 13.02], [0.02, 3.18, 15.06], [1.68, 5.3, 16.85], [0.81, 3.05, 18.27], [1.64, 8.21, 6.55], [-0.0, 6.57, 8.09], [1.64, 8.22, 9.76], [-0.0, 6.57, 11.37], [1.64, 8.21, 13.02], [0.0, 6.31, 14.7], [1.58, 8.14, 15.95], [-0.42, 6.96, 18.37], [-1.64, 1.64, 6.55], [-0.0, 9.86, 8.09], [-1.64, 1.64, 9.76], [-0.0, 9.86, 11.37], [-1.64, 1.64, 13.02], [0.0, 9.92, 14.43], [-0.33, 0.55, 17.16], [0.15, 10.02, 17.25], [-6.69, 4.74, 31.83], [0.31, 9.34, 31.83], [-0.54, 2.62, 31.85], [-5.83, 11.46, 31.85], [-3.35, 10.62, 31.85], [-3.03, 3.44, 31.85], [-4.27, 11.99, 30.48], [-2.1, 2.08, 30.49], [-2.37, 9.5, 30.6], [2.56, 7.86, 30.6], [1.88, 9.87, 30.45], [-5.76, 3.37, 30.45], [-0.61, 10.7, 30.45], [-8.26, 4.2, 30.46], [-5.79, 11.61, 28.99], [-3.08, 3.29, 28.99], [-3.29, 10.78, 28.99], [-0.59, 2.46, 28.99], [-4.83, 2.1, 28.91], [0.1, 0.46, 28.91], [0.36, 9.45, 28.91], [-6.73, 4.62, 28.91], [-4.29, 11.95, 27.44], [-2.09, 2.13, 27.44], [1.92, 9.92, 27.46], [-8.29, 4.16, 27.46], [-5.76, 3.31, 27.46], [-0.61, 10.76, 27.46], [-6.75, 4.59, 26.0], [0.37, 9.48, 25.99], [-4.83, 2.11, 25.96], [0.1, 0.47, 25.94], [-0.57, 2.49, 25.92], [-3.29, 10.74, 25.92], [-3.09, 3.33, 25.92], [-5.81, 11.58, 25.92], [-8.27, 4.19, 24.5], [-0.62, 10.72, 24.49], [-5.75, 3.35, 24.5], [1.9, 9.88, 24.49], [-4.01, 4.57, 24.45], [0.92, 2.93, 24.46], [-2.1, 2.08, 24.41], [-4.28, 11.99, 24.42], [-6.76, 4.53, 22.98], [0.39, 9.54, 22.97], [-0.55, 2.55, 22.96], [-5.82, 11.53, 22.96], [-3.32, 10.69, 22.96], [-3.05, 3.37, 22.97], [-4.27, 12.02, 21.48], [-2.11, 2.07, 21.48], [-2.36, 9.5, 21.48], [2.57, 7.85, 21.48], [1.91, 9.89, 21.42], [-5.75, 3.33, 21.43], [-0.62, 10.73, 21.43], [-8.28, 4.18, 21.45], [-5.85, 11.62, 19.95], [-3.14, 3.36, 19.94], [-3.26, 10.71, 19.93], [-0.53, 2.52, 19.92], [-4.83, 2.08, 20.0], [0.09, 0.51, 20.05], [0.31, 9.38, 20.01], [-6.73, 4.67, 20.03], [-5.05, 9.66, 31.83], [-1.33, 4.41, 31.83], [1.1, 7.54, 31.85], [-7.47, 6.53, 31.85], [-4.99, 5.7, 31.85], [-1.38, 8.37, 31.85], [-5.92, 7.06, 30.48], [-0.46, 7.0, 30.49], [-4.01, 4.57, 30.6], [0.92, 2.93, 30.6], [0.24, 4.94, 30.45], [-4.12, 8.29, 30.45], [-2.25, 5.77, 30.45], [-6.61, 9.13, 30.46], [-7.43, 6.69, 28.99], [-1.44, 8.22, 28.99], [-4.93, 5.85, 28.99], [1.05, 7.38, 28.99], [-3.19, 7.03, 28.91], [1.74, 5.39, 28.91], [-1.28, 4.52, 28.91], [-5.09, 9.55, 28.91], [-5.93, 7.02, 27.44], [-0.44, 7.06, 27.44], [0.27, 4.99, 27.46], [-6.65, 9.09, 27.46], [-4.12, 8.24, 27.46], [-2.25, 5.83, 27.46], [-5.1, 9.52, 26.0], [-1.28, 4.55, 25.99], [-3.19, 7.04, 25.96], [1.74, 5.39, 25.94], [1.08, 7.42, 25.92], [-4.93, 5.81, 25.92], [-1.45, 8.26, 25.92], [-7.45, 6.65, 25.92], [-6.63, 9.12, 24.49], [-2.26, 5.8, 24.5], [-4.11, 8.28, 24.5], [0.26, 4.96, 24.49], [-2.37, 9.5, 24.45], [2.56, 7.86, 24.45], [-0.46, 7.02, 24.41], [-5.92, 7.06, 24.42], [-5.12, 9.46, 22.97], [-1.26, 4.61, 22.98], [1.09, 7.48, 22.96], [-7.47, 6.6, 22.96], [-4.96, 5.77, 22.96], [-1.41, 8.31, 22.96], [-5.93, 7.08, 21.48], [-0.46, 6.98, 21.47], [-4.02, 4.56, 21.5], [0.92, 2.94, 21.47], [0.27, 4.96, 21.42], [-4.12, 8.27, 21.43], [-2.26, 5.8, 21.44], [-6.64, 9.11, 21.43], [-7.52, 6.66, 19.92], [-1.49, 8.26, 19.94], [-4.92, 5.78, 19.95], [1.13, 7.41, 19.9], [-3.2, 7.04, 20.07], [1.75, 5.4, 19.99], [-1.3, 4.49, 20.02], [-5.08, 9.61, 20.01]], "relaxed_positions_A": [[-4.93, 4.93, 6.55], [-6.57, 3.28, 8.09], [-4.93, 4.93, 9.76], [-6.57, 3.29, 11.37], [-4.93, 4.93, 13.02], [-6.57, 3.29, 14.65], [-4.99, 5.04, 16.05], [-4.23, 12.06, 18.55], [-4.93, 8.21, 6.55], [-6.57, 6.57, 8.09], [-4.93, 8.22, 9.76], [-6.57, 6.57, 11.37], [-4.93, 8.21, 13.02], [-6.75, 6.71, 14.96], [-3.49, 7.11, 17.27], [-6.07, 6.84, 18.38], [-4.93, 11.5, 6.55], [-6.57, 9.86, 8.09], [-4.93, 11.5, 9.76], [-6.57, 9.86, 11.37], [-4.93, 11.5, 13.02], [-6.6, 9.82, 14.56], [-5.11, 11.62, 16.09], [-5.31, 9.16, 17.12], [-1.64, 4.93, 6.55], [-3.29, 3.28, 8.09], [-1.64, 4.93, 9.76], [-3.29, 3.29, 11.37], [-1.64, 4.93, 13.02], [-3.21, 3.23, 14.92], [-1.55, 4.84, 16.98], [-2.08, 2.35, 18.43], [-1.64, 8.21, 6.55], [-3.29, 6.57, 8.09], [-1.64, 8.22, 9.76], [-3.29, 6.57, 11.37], [-1.64, 8.21, 13.02], [-3.24, 6.56, 14.61], [-1.35, 8.19, 16.02], [-4.03, 4.55, 18.45], [-1.64, 11.5, 6.55], [-3.29, 9.86, 8.09], [-4.93, 1.64, 9.76], [-3.29, 9.86, 11.37], [-1.64, 11.5, 13.02], [-3.22, 9.93, 14.85], [-5.1, 2.27, 17.01], [-2.48, 9.5, 18.34], [-8.22, 4.93, 6.55], [3.28, 9.86, 8.09], [-8.22, 4.93, 9.76], [0.0, 0.0, 11.37], [-8.21, 4.93, 13.02], [-0.03, 0.08, 14.54], [-7.53, 4.49, 17.1], [-7.23, 11.1, 18.4], [1.64, 4.93, 6.55], [-0.0, 3.28, 8.09], [1.64, 4.93, 9.76], [0.0, 3.29, 11.37], [1.64, 4.93, 13.02], [-0.04, 3.16, 15.04], [1.69, 5.35, 16.94], [0.77, 3.09, 18.28], [1.64, 8.21, 6.55], [-0.0, 6.57, 8.09], [1.64, 8.22, 9.76], [0.0, 6.57, 11.37], [1.64, 8.21, 13.02], [0.0, 6.27, 14.74], [1.55, 8.13, 15.98], [-0.43, 6.96, 18.41], [-1.64, 1.64, 6.55], [-0.0, 9.86, 8.09], [-1.64, 1.64, 9.76], [0.0, 9.86, 11.37], [-1.64, 1.64, 13.02], [0.02, 9.94, 14.45], [-0.39, 0.52, 17.21], [0.11, 10.07, 17.29], [-6.69, 4.74, 31.91], [0.32, 9.34, 31.91], [-0.54, 2.62, 31.93], [-5.83, 11.46, 31.93], [-3.35, 10.63, 31.93], [-3.02, 3.45, 31.93], [-4.27, 12.0, 30.56], [-2.1, 2.08, 30.57], [-2.36, 9.51, 30.68], [2.56, 7.86, 30.69], [1.88, 9.87, 30.53], [-5.76, 3.37, 30.54], [-0.61, 10.7, 30.53], [-8.25, 4.2, 30.54], [-5.78, 11.62, 29.07], [-3.08, 3.29, 29.07], [-3.29, 10.78, 29.07], [-0.59, 2.46, 29.07], [-4.83, 2.11, 28.99], [0.1, 0.47, 28.99], [0.36, 9.46, 28.99], [-6.73, 4.62, 28.99], [-4.29, 11.95, 27.52], [-2.08, 2.13, 27.52], [1.92, 9.93, 27.54], [-8.29, 4.16, 27.54], [-5.76, 3.32, 27.54], [-0.6, 10.76, 27.54], [-6.74, 4.59, 26.08], [0.37, 9.49, 26.07], [-4.83, 2.11, 26.04], [0.1, 0.47, 26.02], [-0.57, 2.5, 26.0], [-3.28, 10.75, 26.0], [-3.09, 3.33, 26.0], [-5.81, 11.59, 26.0], [-8.28, 4.2, 24.57], [-0.63, 10.73, 24.56], [-5.74, 3.35, 24.57], [1.91, 9.88, 24.56], [-4.01, 4.58, 24.5], [0.92, 2.93, 24.5], [-2.1, 2.09, 24.49], [-4.27, 11.99, 24.49], [-6.76, 4.53, 23.05], [0.39, 9.55, 23.03], [-0.54, 2.55, 23.02], [-5.82, 11.54, 23.03], [-3.3, 10.69, 23.02], [-3.06, 3.38, 23.02], [-4.27, 12.02, 21.54], [-2.11, 2.08, 21.53], [-2.35, 9.5, 21.5], [2.57, 7.86, 21.52], [1.91, 9.91, 21.5], [-5.75, 3.33, 21.52], [-0.61, 10.74, 21.53], [-8.28, 4.19, 21.55], [-5.86, 11.63, 19.98], [-3.15, 3.37, 19.99], [-3.25, 10.73, 19.95], [-0.54, 2.51, 19.96], [-4.82, 2.07, 20.02], [0.1, 0.52, 20.05], [0.31, 9.39, 20.09], [-6.75, 4.66, 20.1], [-5.05, 9.67, 31.91], [-1.33, 4.41, 31.91], [1.1, 7.55, 31.93], [-7.47, 6.53, 31.93], [-4.99, 5.7, 31.93], [-1.38, 8.37, 31.93], [-5.91, 7.07, 30.56], [-0.46, 7.01, 30.57], [-4.01, 4.58, 30.68], [0.92, 2.93, 30.69], [0.24, 4.95, 30.53], [-4.12, 8.3, 30.54], [-2.25, 5.78, 30.53], [-6.61, 9.13, 30.54], [-7.43, 6.69, 29.07], [-1.44, 8.22, 29.07], [-4.93, 5.86, 29.07], [1.06, 7.39, 29.07], [-3.19, 7.04, 28.99], [1.75, 5.4, 28.99], [-1.28, 4.53, 28.99], [-5.09, 9.55, 28.99], [-5.93, 7.02, 27.52], [-0.44, 7.06, 27.52], [0.28, 5.0, 27.54], [-6.65, 9.09, 27.54], [-4.12, 8.25, 27.54], [-2.25, 5.83, 27.54], [-5.1, 9.52, 26.08], [-1.27, 4.56, 26.07], [-3.18, 7.04, 26.04], [1.74, 5.4, 26.02], [1.08, 7.42, 26.0], [-4.93, 5.82, 26.0], [-1.45, 8.26, 26.0], [-7.45, 6.66, 26.0], [-6.64, 9.13, 24.56], [-2.27, 5.8, 24.57], [-4.1, 8.28, 24.57], [0.27, 4.96, 24.56], [-2.37, 9.51, 24.49], [2.56, 7.86, 24.5], [-0.45, 7.02, 24.49], [-5.92, 7.06, 24.49], [-5.12, 9.46, 23.04], [-1.25, 4.62, 23.05], [1.09, 7.47, 23.02], [-7.48, 6.61, 23.03], [-4.96, 5.78, 23.03], [-1.42, 8.32, 23.03], [-5.93, 7.08, 21.53], [-0.46, 6.99, 21.53], [-4.03, 4.57, 21.54], [0.91, 2.96, 21.49], [0.27, 4.98, 21.53], [-4.12, 8.27, 21.52], [-2.27, 5.81, 21.54], [-6.64, 9.11, 21.52], [-7.52, 6.67, 19.95], [-1.49, 8.25, 19.95], [-4.91, 5.8, 19.99], [1.14, 7.4, 19.94], [-3.19, 7.05, 20.08], [1.77, 5.39, 20.02], [-1.3, 4.52, 20.1], [-5.07, 9.61, 20.09]], "largest_force_eV_per_A": 0.077}, "notes_on_the_results": {"known_limit": "Where a line on other endings gives only their values, their warnings weren't printed. Such an ending may have a field, charge in its bands, next to no gap or rearranged atoms, as about half of those in a test of junctions did. ", "warnings": ["The interface has rearranged, moving an atom of Mg in MgAg by 2.2 Å. The work includes that, and another search could end elsewhere."]}, "run_times": ["structure search with the learned potential PET-MAD and D3 (212 atoms): 514 s on 16 vCPUs (AMD EPYC).", "r²SCAN+rVV10 relaxation of a slab in our DFT code, 7 runs (80 to 212 atoms): 110 to 1,144 s each on 16 vCPUs (AMD EPYC).", "r²SCAN+rVV10 single point of a slab in our DFT code, 3 runs (212 atoms): 477 to 1,001 s each on 60 vCPUs (AMD EPYC, Intel Xeon).", "r²SCAN+rVV10 single point of a slab in our DFT code, 4 runs (80 to 132 atoms): 86 to 297 s each on 16 vCPUs (AMD EPYC, Intel Xeon)."]}